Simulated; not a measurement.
{"formula": "RhSi", "space_group": "P2_1/c", "property": "relaxed structure and ground state", "method": {"name": "PBE", "program": "VASP 6.6.1", "in_general": "The crystal is relaxed with density functional theory in VASP, a plane-wave PAW code, using PBE, a GGA functional, with spin. DFT starts from a learned potential's guess (PET-MAD or PET-OMat) where that lies near the starting structure, and from the starting structure too where the guess goes far. A few collinear magnetic orders are tried wherever a moment survives, and the relaxation keeps the starting symmetry unless such an order lowers it. All this is at 0 K, for perfectly ordered crystals, without zero-point energy, spin–orbit coupling, a Hubbard U or long-range dispersion forces. VASP gives the energies, forces and stresses, and our own optimiser moves the atoms and the cell, with the stress corrected for the finite cutoff."}, "values": {"volume_Å3_per_atom": 13.45, "density_g_per_cm3": 8.09, "formation_energy_eV_per_atom": -0.801, "band_gap_eV": 0.0, "magnetic_order": "none"}, "structure": {"cell": {"a": 4.609, "b": 4.597, "c": 5.613, "beta": 115.24}, "sites": [["Rh", "4e", 0.2, 0.1435, 0.3814], ["Si", "4e", 0.2876, 0.647, 0.5583]], "relaxed_in": "PBE", "starting_structure": "a measured one from the Crystallography Open Database", "before_relaxation": {"space_group": "P2_1/c", "cell": {"a": 4.588, "b": 4.568, "c": 5.535, "beta": 115.92}, "sites": [["Rh", "4e", 0.1994, 0.1499, 0.3994], ["Si", "4e", 0.303, 0.638, 0.606]]}}, "measured": ["Measured at an unlisted temperature: a = 4.588 Å, b = 4.568 Å, c = 5.535 Å and β = 115.92° (Schellenberg et al., Journal of the Less-Common Metals 109, 261, 1985; COD 1540903). The relaxed volume is 3.1% larger. In the measured cell, the relaxed fractional coordinates put every atom within 0.25 Å of its measured place."], "notes_on_the_results": {"notes": ["Relaxed RhSi: space group P2_1/c, 8 atoms in the primitive cell, 13.45 Å³ per atom, 8.09 g/cm³", "Neighbours: Rh has 7 Si (6 at 2.42 to 2.60 and 1 at 3.02 Å) and 6 Rh at 2.83 to 3.00 Å. Si has 7 Rh (6 at 2.42 to 2.60 and 1 at 3.02 Å) and 4 Si (1 at 2.68, 1 at 2.79 and 2 at 2.96 Å).", "DFT ends in this structure both from the starting structure and from a learned potential's guess.", "Formation energy: −0.801 eV per atom, from fcc Rh (space group Fm-3m) and Si (space group Fd-3m).", "Magnetism: no moments. No lower state came from starting with parallel spins.", "Band gap (PBE): none, as the valence and conduction bands overlap, by at least 0.43 eV. The density of states at the Fermi level, averaged over about 0.1 eV, is 0.08 per eV per atom."]}, "run_times": {"this_calculation": ["VASP, PBE single point, 5 runs (8 atoms): from 24 s (48 k-points, spin-polarised, light settings) to 61 s (420 k-points) on 16 vCPUs, summing to 3.1 min.", "The learned potential PET-OMat, finite-difference Hessian to precondition DFT's relaxation, 2 runs (8 atoms): 13 s each on 4 vCPUs (AMD EPYC).", "VASP, PBE relaxation, 2 runs (8 atoms): 81 s (192 k-points, 3 steps) and 88 s (72 k-points, 5 steps) on 16 vCPUs.", "VASP, PBE single point with band energies (8 atoms, 420 k-points, bands at 1,370 k-points): 8.0 min on 16 vCPUs (AMD EPYC).", "Together these used 3.7 vCPU-hours."]}}